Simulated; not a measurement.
{"defect": "Sn in place of In", "place": "0.9 Å into the amorphous In₃GaZn₂O₈ from interface 2, amorphous In₃GaZn₂O₈ over amorphous HfO₂", "stack": "amorphous HfO₂ on amorphous In₃GaZn₂O₈", "series": ["an impurity on one In site of amorphous In₃GaZn₂O₈ (at atom In39) in a stack of amorphous HfO₂ on amorphous In₃GaZn₂O₈, by its element", "Sn on the In site of amorphous In₃GaZn₂O₈ in a stack of amorphous HfO₂ on amorphous In₃GaZn₂O₈, by its depth at interface 2, amorphous In₃GaZn₂O₈ over amorphous HfO₂"], "model": "The clean cell has 260 atoms and is 11.0 × 11.0 Å in the plane. It repeats 14 Å of amorphous In₃GaZn₂O₈ and 12 Å of amorphous HfO₂, with no vacuum. The periodic stack has 14 Å of amorphous In₃GaZn₂O₈ and 12 Å of amorphous HfO₂, with two abrupt interfaces and no hydrogen. Both glasses were melted and quenched together, with walls to keep their cations from mixing, on the learned potential NEP89, and then annealed on the learned potential PET-MAD, while a restraint kept the layers from polarising along the normal. This one was chosen from 8 that r²SCAN relaxed, by their energies, gaps, built-in fields and odd coordinations. It was quenched as InGaZnO₄, and In then replaced half of the Ga, evenly in depth and on the sites with more neighbours. r²SCAN aged it by keeping whichever of 812 local disturbances lowered it, and relaxed its atoms and its period at a fixed area. The glass rearranged on that replacement, with atoms moving by up to 2.3 Å, so a site may have other neighbours than in the InGaZnO₄ stack. The disorder of so small a cell leaves a built-in field of about 0.4 V/nm in the amorphous In₃GaZn₂O₈, in r²SCAN. It is one model of many possible local structures.", "method": "Plane-wave PAW DFT in our DFT code, with waves that fade out about a cutoff of 510 eV and end at 561, the one k-point (¼, ¼, ¼) and 0.01 eV of Gaussian smearing. The meta-GGA r²SCAN and the screened hybrid HSE06 each relaxed all the atoms, at a fixed lattice. The learned potential PET-MAD, which knows no charge, relaxed 44 starts near this site and proposed 10 forms. Rough neutral single points, and then the relaxed states' orbitals, suggested which charges could be stable with the Fermi level between about -0.2 and 3.9 eV on HSE06's scale below. No charge past ±4 was tried, nor past ±2 in a cell that differs from the clean one only by an O atom or an added H. r²SCAN relaxed the likeliest forms, and some that were built by rule, with the charge +1 or 0. In each charge that it held, it also relaxed any new form among the lowest two that another learned potential found from those forms and 32 or more distortions. That search had two rounds, whose starts and forms are counted together, repeats included. The second had more and other distortions, and handed up to twice as many forms to r²SCAN. HSE06 relaxed the lowest of them and further starts, with the charge +1 or 0. Each charge's lowest state was then solved again, in every functional, with a free spin and a search for lower electronic states. A charge counts only if it stays at the defect. Its periodic images are removed by this study's own solution of Komsa and Pasquarello's model, with a Gaussian charge and a fitted dipole between layers of calculated permittivity, lined up at the far atoms. As a check, HSE06 relaxed each state again in a cell of twice the area, without that search. A layer's band edges are calculated apart, in the same functional on a k-mesh, and lined up by the potential at its inner atoms. They are the bulk material's, and lack a thin layer's confinement, though a monolayer's are those of the lone sheet. A crystal's have r²SCAN's shift from spin–orbit coupling, which nothing else has, and a glass's lie in the tails of its bands. No energy has vibrations or temperature.", "known_errors": "Against 10 measured levels of dangling bonds at Si and SiC under SiO₂, HSE06 was 0.58 eV off on average (28% of the gap). That failed our check, as it did no better between like cases than predicting no change. On Si its +1/0 levels were on average 0.31 eV too low (28%), and its 0/−1 levels 0.13 eV too high (12%). On SiC those of a C adatom over a second-layer C, which may not be the measured centre, were 2.01 eV too high (62%). Against 46 measured levels of main-group defects in bulk crystals, placed in the middle of such stacks' channels, HSE06 gave a value for 43, and was 0.13 eV off on average (7% of the gap). That missed our marks, but beat predicting no change between like cases. Against 24 measured levels of transition metals placed likewise, HSE06 was 0.18 eV off on average (13% of the gap). That passed our check. Against 9 measured levels in insulators, which are less surely assigned, HSE06 gave a value for 7, and was 0.54 eV off on average (8% of the insulator's calculated gap), mostly too low. That missed our marks, but beat predicting no change between like cases. Against 36 measured valence offsets at insulators, HSE06 was 0.73 eV off on average (36% of their size), mostly too low. That missed our marks, but beat predicting no change between like cases. HSE06's isotropic hyperfine couplings were a median of 22% from 9 measured ones. That missed our marks, but beat predicting no change between like cases. A 4×4 k-mesh moved r²SCAN's formation energies of seven defects by up to 0.03 eV (about 1%) in a stack on Si that is 12 Å wide, and a Si vacancy's by 0.18 eV (about 5%) in one of 11 Å. The search for forms had one round unless the method says two, and it can miss a lower one, above all in a glass. After one round, a harder search put some charge over 0.1 eV lower in r²SCAN in 18 of 70 random defects, by 0.55 eV on average (19% of those formation energies) and up to 1.3. After two, a third round did so in 8 of 50 others, by 0.47 eV on average (23% of those formation energies) and up to 1.0. A state with fewer than two unpaired electrons had our DFT code's light search for lower electronic states, and its standard one lowered none of 180 such states. In 139 defects, VASP's r²SCAN levels on the same structures differed by 0.02 eV on average (0.8% of the first layer's HSE06 gap).", "notes": ["None of the other charges that were tried gave HSE06 a deep level in that range. This cell can't show a shallow level."], "conventions": "Edges, levels and orbitals count from each functional's own valence edge of amorphous In₃GaZn₂O₈, where that layer comes nearest to the defect. A formation energy has the Fermi level there, and exchanges atoms with grey Sn and tetragonal In. A solid element has its r²SCAN structure, a dense k-mesh, and no spin unless it's Cr, Mn, Fe, Co or Ni. A hybrid's energy for a metal is a doubtful zero, as the program often warned there of an unstable state, and its search lowered Co and Ni by 0.1 to 0.3 eV an atom. Atoms keep their numbers in the clean stack. The near atoms' places count from the defect's centre, with z across the layers. Each is at its periodic image nearest that, so a bond may cross the cell's edge. An IAO charge is an atom's charge in our DFT code's intrinsic atomic orbitals.", "the_site_in_the_clean_stack_in_HSE06": {"atoms": [{"atom": "In39", "bonds_angstrom": ["O 2.118", "O 2.139", "O 2.157", "O 2.259", "O 2.313", "O 2.335"], "iao_charge": 1.18}]}, "band_edges_eV": {"HSE06": {"amorphous In₃GaZn₂O₈": {"valence": 0.0, "conduction": 2.26}, "amorphous HfO₂": {"valence": 0.0, "conduction": 5.55}}, "HISS": {"amorphous In₃GaZn₂O₈": {"valence": 0.0, "conduction": 3.19}, "amorphous HfO₂": {"valence": 0.0, "conduction": 6.35}}, "TASK": {"amorphous In₃GaZn₂O₈": {"valence": 0.0, "conduction": 2.07}, "amorphous HfO₂": {"valence": -0.18, "conduction": 5.13}}, "r²SCAN": {"amorphous In₃GaZn₂O₈": {"valence": 0.0, "conduction": 1.18}, "amorphous HfO₂": {"valence": -0.11, "conduction": 4.34}}}, "lowest held charges as the Fermi level rises through the gap of amorphous In₃GaZn₂O₈": {"HSE06": ["+1"], "HISS": ["+1"], "TASK": ["+1"], "r²SCAN": ["+1"]}, "charge_states": [{"charge": "+1", "formation_energy_eV": {"HSE06": -2.1, "HISS": -2.5, "r²SCAN": -1.15}, "in_HSE06": {"net_spin_moment_mu_B": 0, "atoms": [{"atom": "Sn261", "bonds_angstrom": {"O125": 2.03, "O70": 2.032, "O225": 2.077, "O61": 2.129, "O181": 2.17, "O102": 2.24}, "iao_charge": 1.71}], "new_bonds_angstrom": {"O61–Sn261": 2.13, "O70–Sn261": 2.03, "O102–Sn261": 2.24, "O125–Sn261": 2.03, "O181–Sn261": 2.17, "O225–Sn261": 2.08}, "largest_move_of_a_host_atom_angstrom": {"within 5 Å": 0.18, "beyond": 0.07}, "included_correction_for_periodic_images_eV": 0.05, "near_atoms_angstrom": {"Sn261": [0.0, 0.0, 0.0], "O125": [-1.65, -0.69, -0.95], "O70": [-0.4, -1.35, 1.47], "O225": [0.81, 1.32, -1.39], "O61": [1.11, -1.19, -1.37], "O181": [1.86, 0.7, 0.87], "O102": [-0.5, 1.37, 1.7], "Ga7": [2.12, 2.28, -0.2], "Zn50": [-2.48, -1.37, 1.38], "O204": [-1.7, 1.77, -2.21], "Hf150": [2.48, 0.11, -2.36], "O75": [2.01, -2.61, 0.95], "In27": [3.24, -0.9, 0.98], "In32": [-0.07, -3.42, 0.84], "Zn52": [-1.9, 0.65, 3.02], "O96": [-3.25, 0.49, 1.59], "Hf162": [-2.15, -0.06, -2.97]}}, "change of HSE06's formation energy in a cell of twice the area, eV": -0.05}], "charges_tried_and_not_held": {"HSE06": {"0": "an electron lay in the stack's own empty states, wholly or in part"}, "r²SCAN": {"0": "an electron lay in the stack's own empty states, wholly or in part"}}, "agreement_of_the_functionals": {"formation_energies_of_one_sign": "1 of 1"}, "run_times": ["r²SCAN relaxation in our DFT code, 8 runs (260 atoms): 135 to 581 s each on 16 vCPUs (AMD EPYC, Intel Xeon).", "search of the defect's forms with the learned potential PET-MAD, 2 runs (260 atoms): 193 to 241 s each on 16 vCPUs (AMD EPYC).", "r²SCAN single point with a search for lower states in our DFT code, 2 runs (260 atoms): 209 to 372 s each on 32 vCPUs (AMD EPYC, AMD EPYC 9755).", "r²SCAN rough single points on the proposed forms in our DFT code, 2 runs (260 atoms): 59 to 186 s each on 16 vCPUs (AMD EPYC).", "relaxations with a learned potential, and not DFT, 2 runs (260 atoms): 7 to 15 s each on one shared H100.", "HSE06 relaxation in our DFT code (260 atoms): 35 s on one H200.", "HSE06 single point with a search for lower states in our DFT code, 2 runs (260 atoms): 1,199 to 1,775 s each on 32 vCPUs (AMD EPYC).", "HSE06 relaxation in our DFT code, 2 runs (260 atoms): 447 to 2,440 s each on 32 vCPUs (Intel Xeon).", "HISS single point with a search for lower states in our DFT code (260 atoms): 85 s on one H100.", "HISS single point with a search for lower states in our DFT code (260 atoms): 1,479 s on 32 vCPUs (AMD EPYC).", "TASK single point with a search for lower states in our DFT code (260 atoms): 19 s on one H100.", "TASK single point with a search for lower states in our DFT code (260 atoms): 177 s on 32 vCPUs (AMD EPYC).", "HSE06 relaxation in our DFT code, 2 runs (520 atoms): 41 to 67 s each on one H100."]}